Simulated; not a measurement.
{"material": "amorphous SiO₂/largely crystalline HfO₂ with an oxide layer of 75% V and 25% Y", "family": "dipole layers between amorphous silica and largely crystalline hafnia", "design": {"dopant": "V", "codopant": "Y", "share": 25}, "added_cations_1e14_per_cm2": {"V": 5.44, "Y": 1.81}, "method": "Learned potentials made this structure. NEP89 quenched the two films, and PET-MAD relaxed them, and then, with every mass set to 25 u, melted the middle of the stack at 5000 K, held it at 3200 K for 4.5 ps, cooled it to 1400 K in 9 ps and then to 100 K, and relaxed it. r²SCAN at 500 eV (PAW, Γ point, dipole correction) then relaxed it for up to 12 steps, towards 0.12 eV/Å. Atoms tagged 0 stayed where the potentials put them, and those tagged 2 moved as one body. The undoped stacks' and crystalline oxides' values were calculated beforehand in the DFT code, with the same PAW files. A threshold shift is the vacuum step of a blank, which is the same stack with a layer of HfO₂, less this stack's.", "check_against_measurements": "This method missed its check: for six elements, differences between mean shifts were 0.32 V off, where 0.25 was allowed and predicting no change gives 0.44. That supports a large change's direction, and not its size. The other quantities are unchecked. No measured shift was compared for V. Measured with Y alone, in other stacks: −0.14 V for 0.1 nm of its oxide, and −0.22 V for 0.7 nm (Zheng et al., IEEE Transactions on Electron Devices, 2022).", "limits": "There is no silicon channel, gate metal or fixed charge, and the layer was put at the interface by hand. The potentials have no explicit long-range electrostatics. PET-MAD's energies favour large dipoles more than r²SCAN's do, so it probably exaggerates differences between layers. The slab's free faces can set its gap. The melt's height is fixed by an assumed volume for each oxide, which the added thickness mostly repeats.", "note": "This is one small glass. Its step scatters from glass to glass by 0.6 to 1.2 V, depending on the layer, so only the mean of many is a prediction. A state's shares are as the DFT code divides it among the atoms, and another division would give other shares.", "zero_of_the_shifts": "The blank only adds HfO₂ to HfO₂, which should shift nothing, yet its vacuum step lies 0.26 ± 0.05 V from that of the stack with no layer, for an unknown cause. So the zero of these shifts is unsure by about that much, and those from the blank were mostly more negative than the measured ones.", "threshold_shift_of_all_cells_V": {"mean": -0.318, "standard_error": 0.074, "cells": 126, "mean_from_the_stack_with_no_layer": -0.05}, "r2SCAN": {"vacuum_step_hafnia_less_silica_eV": -1.451, "slab_gap_eV": 2.294, "highest_filled_state_shares": {"O": 0.94, "Si": 0.0, "Hf": 0.03, "Y": 0.01, "V": 0.02}, "lowest_empty_state_shares": {"O": 0.26, "Si": 0.01, "Hf": 0.0, "Y": 0.0, "V": 0.73}, "threshold_shift_V": -0.069, "largest_force_left_eV_per_angstrom": 0.39, "dopants": {"V": {"effective_coordination_number": 3.87, "oxygen_bond_angstrom": 1.73, "share_of_its_oxygens_on_Si": 0.2, "share_of_its_oxygens_on_Hf": 0.3}, "Y": {"effective_coordination_number": 5.36, "oxygen_bond_angstrom": 2.276, "share_of_its_oxygens_on_Si": 0.33, "share_of_its_oxygens_on_Hf": 0.5}}, "Si_O_Si_bridges": 44, "oxygens_on_one_Si": 8, "O_O_bonds": 0}, "structure_from_the_learned_potentials": {"cell_angstrom": [10.5, 10.5, 30.0], "elements": "O Si O Si O O O Si O O Si Si O O Si Si O Si O Si O O O O O O Si O O Si Si O Si O O O O O O O O O Si O Si Si Si Si O O O O O O O O Si Si O O O O Si Si O O Si O O O O Si O O Hf O Hf O O O O O O O Hf Hf O Hf O O O O O O O O O O O Hf O Hf O O O Hf Hf O Hf O Hf O O O O Hf O O O O O Hf Hf Hf O Hf O Hf O O O O O Hf Hf O Hf Hf Hf O Hf O Hf O O Y V O Y O O O O O O O O O O V V O V O O O O O V V", "tags": "10011010111001110001011000111001110010000001100101111000100010110011111012112111111111122212211122222221211122212221212122211111222121122221112211111111111111111111111111", "positions_angstrom": [[5.768, 0.786, 11.396], [8.084, 5.656, 6.664], [2.458, 1.23, 7.861], [2.442, 0.26, 11.625], [4.111, 6.187, 10.024], [4.621, 7.228, 5.569], [2.528, 3.034, 9.882], [8.967, 0.831, 7.249], [3.841, 6.969, 12.539], [3.674, 9.98, 10.8], [3.168, 3.229, 11.35], [7.81, 8.662, 6.866], [7.625, 8.585, 8.499], [8.247, 7.062, 10.494], [3.11, 6.216, 11.322], [7.833, 8.562, 10.096], [8.011, 5.58, 8.293], [2.859, 3.557, 5.831], [8.404, 7.239, 6.337], [6.623, 4.429, 14.358], [5.014, 1.647, 7.307], [7.1, 4.908, 15.856], [7.408, 2.813, 11.596], [6.356, 9.006, 6.234], [0.539, 3.223, 8.029], [4.599, 8.04, 8.033], [5.976, 2.357, 11.091], [9.021, 4.707, 10.658], [5.356, 5.324, 13.898], [5.016, 5.669, 5.983], [3.93, 6.607, 8.459], [9.128, 9.501, 10.5], [1.249, 7.374, 9.302], [2.664, 4.706, 11.81], [9.648, 1.973, 6.3], [4.716, 5.544, 7.561], [1.018, 0.304, 10.798], [10.43, 6.488, 9.017], [6.643, 5.344, 5.899], [5.637, 10.237, 8.822], [2.336, 6.854, 8.217], [2.965, 3.714, 7.443], [6.07, 1.26, 8.454], [7.815, 4.738, 13.24], [4.624, 6.774, 13.949], [10.417, 3.417, 6.51], [4.815, 8.59, 6.503], [6.486, 5.684, 17.141], [9.85, 0.458, 8.543], [9.129, 6.13, 17.037], [6.393, 8.873, 10.821], [2.771, 1.812, 12.038], [1.802, 7.052, 10.81], [3.967, 4.629, 5.236], [7.546, 1.38, 7.807], [0.984, 8.976, 9.108], [5.295, 10.027, 10.469], [3.644, 0.997, 6.718], [3.87, 9.921, 6.288], [9.304, 4.615, 6.28], [4.774, 3.315, 11.561], [1.226, 3.705, 5.528], [8.965, 5.935, 9.581], [8.476, 3.942, 11.982], [8.76, 9.914, 6.461], [3.258, 1.998, 5.472], [10.477, 10.081, 9.752], [5.773, 7.969, 14.148], [5.96, 2.461, 9.491], [9.778, 3.123, 12.553], [2.247, 10.039, 13.08], [2.073, 2.758, 8.395], [10.201, 2.408, 19.317], [3.222, 9.123, 22.942], [8.511, 3.703, 19.327], [8.5, 7.751, 21.065], [1.47, 8.009, 23.227], [1.429, 5.172, 20.956], [8.882, 1.769, 14.895], [4.444, 9.974, 15.241], [1.594, 10.479, 20.854], [8.413, 5.177, 20.836], [4.737, 8.965, 17.329], [10.219, 4.145, 15.072], [3.265, 1.156, 20.598], [3.187, 6.327, 20.654], [4.972, 10.487, 20.835], [10.22, 0.096, 24.33], [8.469, 4.193, 24.756], [4.968, 4.193, 24.764], [6.433, 7.246, 16.661], [8.472, 1.387, 24.705], [1.472, 9.447, 24.754], [5.031, 5.218, 20.534], [7.113, 5.295, 18.64], [10.23, 4.91, 19.064], [10.219, 9.123, 22.941], [8.469, 9.445, 24.756], [4.97, 6.636, 24.706], [3.221, 5.343, 24.332], [10.217, 1.346, 22.745], [3.222, 0.092, 24.333], [1.467, 6.637, 24.699], [8.333, 2.507, 21.047], [1.466, 1.389, 24.702], [10.257, 0.993, 20.676], [10.187, 6.244, 20.693], [3.211, 2.562, 19.108], [6.72, 0.094, 24.332], [3.222, 3.873, 22.941], [8.468, 2.758, 23.23], [10.276, 10.07, 19.192], [6.716, 3.874, 22.943], [3.222, 1.346, 22.75], [4.97, 9.444, 24.759], [1.413, 3.694, 19.453], [6.715, 6.597, 22.75], [6.719, 7.838, 19.229], [6.718, 9.125, 22.94], [3.244, 10.278, 18.88], [10.22, 6.595, 22.746], [8.469, 8.008, 23.23], [6.718, 5.342, 24.334], [1.552, 9.031, 19.358], [8.831, 3.449, 17.272], [8.431, 9.09, 19.372], [0.894, 6.009, 16.628], [5.04, 9.033, 19.43], [1.473, 4.195, 24.756], [3.221, 6.596, 22.748], [4.973, 1.387, 24.708], [4.984, 2.527, 21.011], [8.471, 6.634, 24.7], [4.816, 3.809, 19.121], [6.763, 6.402, 20.606], [10.221, 3.871, 22.941], [4.97, 8.006, 23.231], [1.472, 2.757, 23.229], [10.221, 5.343, 24.329], [1.47, 7.73, 21.014], [6.694, 1.21, 20.562], [4.97, 7.712, 21.107], [4.969, 2.756, 23.233], [6.718, 1.348, 22.748], [0.203, 9.734, 14.837], [7.09, 1.879, 16.312], [5.854, 8.706, 15.765], [1.067, 3.588, 17.344], [2.958, 6.564, 17.154], [4.972, 5.07, 17.417], [1.031, 1.758, 14.267], [8.428, 10.493, 20.857], [1.536, 2.468, 21.112], [6.954, 9.911, 15.852], [1.368, 8.292, 17.428], [6.34, 2.867, 14.61], [2.956, 5.071, 18.983], [3.676, 6.922, 15.22], [6.759, 10.326, 18.986], [10.062, 2.672, 14.212], [1.502, 0.085, 14.617], [3.32, 7.688, 19.165], [10.275, 4.531, 16.828], [10.148, 7.549, 19.139], [6.638, 2.651, 18.934], [4.906, 1.364, 17.007], [9.059, 8.735, 17.231], [2.25, 0.346, 16.23], [3.916, 0.048, 16.741], [10.16, 7.489, 17.33]]}, "structure_after_r2SCAN": {"cell_angstrom": [10.5, 10.5, 30.0], "elements": "O Si O Si O O O Si O O Si Si O O Si Si O Si O Si O O O O O O Si O O Si Si O Si O O O O O O O O O Si O Si Si Si Si O O O O O O O O Si Si O O O O Si Si O O Si O O O O Si O O Hf O Hf O O O O O O O Hf Hf O Hf O O O O O O O O O O O Hf O Hf O O O Hf Hf O Hf O Hf O O O O Hf O O O O O Hf Hf Hf O Hf O Hf O O O O O Hf Hf O Hf Hf Hf O Hf O Hf O O Y V O Y O O O O O O O O O O V V O V O O O O O V V", "tags": "10011010111001110001011000111001110010000001100101111000100010110011111012112111111111122212211122222221211122212221212122211111222121122221112211111111111111111111111111", "positions_angstrom": [[5.804, 0.787, 11.398], [8.084, 5.656, 6.664], [2.458, 1.23, 7.861], [2.463, 0.273, 11.551], [4.113, 6.164, 10.011], [4.621, 7.228, 5.569], [2.543, 3.055, 9.877], [8.967, 0.831, 7.249], [3.866, 7.047, 12.464], [3.695, 10.013, 10.734], [3.188, 3.238, 11.346], [7.81, 8.662, 6.866], [7.625, 8.585, 8.499], [8.249, 7.042, 10.491], [3.114, 6.225, 11.304], [7.843, 8.548, 10.095], [8.011, 5.58, 8.293], [2.859, 3.557, 5.831], [8.404, 7.239, 6.337], [6.748, 4.606, 14.181], [5.014, 1.647, 7.307], [7.307, 4.959, 15.721], [7.436, 2.852, 11.565], [6.356, 9.006, 6.234], [0.539, 3.223, 8.029], [4.599, 8.04, 8.033], [6.0, 2.361, 11.096], [9.106, 4.676, 10.575], [5.48, 5.528, 13.827], [5.016, 5.669, 5.983], [3.93, 6.607, 8.459], [9.141, 9.483, 10.497], [1.246, 7.375, 9.294], [2.699, 4.719, 11.823], [9.648, 1.973, 6.3], [4.716, 5.544, 7.561], [1.02, 0.336, 10.763], [10.43, 6.488, 9.017], [6.643, 5.344, 5.899], [5.637, 10.237, 8.822], [2.336, 6.854, 8.217], [2.965, 3.714, 7.443], [6.07, 1.26, 8.454], [7.94, 4.889, 13.077], [4.798, 6.997, 13.774], [10.417, 3.417, 6.51], [4.815, 8.59, 6.503], [6.77, 5.934, 16.941], [9.85, 0.458, 8.543], [9.416, 6.45, 16.741], [6.407, 8.872, 10.815], [2.782, 1.811, 12.016], [1.799, 7.048, 10.799], [3.967, 4.629, 5.236], [7.546, 1.38, 7.807], [0.984, 8.976, 9.108], [5.324, 10.036, 10.463], [3.644, 0.997, 6.718], [3.87, 9.921, 6.288], [9.304, 4.615, 6.28], [4.792, 3.312, 11.57], [1.226, 3.705, 5.528], [8.976, 5.937, 9.56], [8.551, 3.949, 11.902], [8.76, 9.914, 6.461], [3.258, 1.998, 5.472], [10.475, 10.081, 9.743], [6.017, 8.102, 13.761], [5.949, 2.456, 9.495], [9.828, 3.095, 12.485], [2.287, 9.959, 12.958], [2.073, 2.758, 8.395], [10.532, 2.797, 19.136], [3.542, 9.538, 22.73], [8.864, 4.121, 19.134], [8.794, 8.174, 20.878], [1.789, 8.423, 23.015], [1.759, 5.572, 20.768], [9.011, 2.04, 14.957], [4.986, 10.384, 14.729], [1.891, 10.857, 20.702], [8.746, 5.598, 20.625], [5.169, 9.406, 16.996], [10.602, 4.232, 14.876], [3.581, 1.507, 20.419], [3.53, 6.737, 20.442], [5.34, 10.889, 20.64], [10.54, 0.51, 24.118], [8.789, 4.608, 24.544], [5.288, 4.607, 24.552], [6.732, 7.426, 16.336], [8.791, 1.802, 24.493], [1.792, 9.862, 24.542], [5.361, 5.638, 20.342], [7.436, 5.67, 18.433], [10.587, 5.309, 18.856], [10.539, 9.538, 22.729], [8.788, 9.86, 24.544], [5.289, 7.05, 24.494], [3.541, 5.758, 24.12], [10.537, 1.76, 22.534], [3.542, 0.507, 24.121], [1.786, 7.052, 24.487], [8.636, 2.929, 20.834], [1.786, 1.803, 24.491], [10.587, 1.362, 20.477], [10.516, 6.648, 20.478], [3.516, 2.911, 18.928], [7.04, 0.508, 24.12], [3.542, 4.288, 22.729], [8.788, 3.172, 23.018], [10.622, 10.426, 18.987], [7.036, 4.289, 22.731], [3.541, 1.761, 22.538], [5.29, 9.859, 24.548], [1.733, 4.07, 19.289], [7.034, 7.012, 22.538], [7.034, 8.223, 18.986], [7.037, 9.539, 22.728], [3.574, 10.607, 18.812], [10.539, 7.01, 22.534], [8.788, 8.423, 23.018], [7.038, 5.757, 24.122], [1.926, 9.438, 19.144], [9.202, 3.84, 17.108], [8.756, 9.466, 19.161], [1.167, 6.336, 16.255], [5.372, 9.458, 19.194], [1.792, 4.61, 24.544], [3.541, 7.011, 22.537], [5.293, 1.802, 24.496], [5.311, 2.937, 20.8], [8.791, 7.049, 24.488], [5.102, 4.169, 18.992], [7.092, 6.823, 20.396], [10.541, 4.286, 22.729], [5.29, 8.421, 23.019], [1.791, 3.172, 23.017], [10.54, 5.758, 24.117], [1.792, 8.12, 20.743], [7.032, 1.605, 20.347], [5.284, 8.146, 20.882], [5.289, 3.171, 23.021], [7.038, 1.763, 22.536], [0.498, 9.454, 14.925], [7.287, 2.57, 16.281], [6.208, 8.85, 15.375], [1.455, 3.977, 17.165], [3.207, 6.834, 16.971], [5.259, 5.35, 17.239], [1.054, 1.595, 14.218], [8.75, 10.899, 20.632], [1.856, 2.848, 20.922], [7.445, 9.828, 15.331], [1.618, 8.495, 17.338], [6.441, 3.059, 14.384], [3.284, 5.429, 18.821], [3.992, 7.373, 15.09], [7.085, 10.735, 18.753], [10.242, 2.726, 14.137], [1.655, -0.039, 14.534], [3.712, 8.034, 18.885], [10.66, 4.867, 16.576], [10.249, 7.862, 18.894], [6.952, 3.053, 18.697], [5.216, 1.712, 16.697], [9.292, 9.097, 17.026], [2.658, 0.249, 15.959], [4.427, 0.32, 16.215], [10.375, 7.84, 17.079]]}, "run_times": ["melt and quench of 2 cells with the learned potential PET-MAD, 64 runs (170 atoms): 2,615 to 6,395 s each on 4 vCPUs (AMD EPYC, Intel Xeon).", "r²SCAN relaxation, 128 runs (170 atoms): 99 to 728 s each on 16 vCPUs (AMD EPYC, Intel Xeon).", "HSE06 single point, 4 runs (170 atoms): 606 to 1,028 s each on 16 vCPUs (AMD EPYC, Intel Xeon)."]}